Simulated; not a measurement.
{"formula": "Na2LiBr3", "space_group": "C2/m", "property": "spin–orbit splittings at the band edges", "method": {"name": "r²SCAN with spin–orbit coupling", "program": "dft", "known_error": "In our tests on 11 semiconductors with no atom heavier than tellurium, r²SCAN's split-off energies were typically 5% under the measured ones (in Carrier and Wei, arXiv:cond-mat/0403409), while its gaps are usually too narrow, and its spin splittings have had only one test against measurement (Sakano et al., arXiv:1205.3005)."}, "notes": ["The bands, and so the gap, were made self-consistent with spin–orbit coupling, with no atom moved.", "The crystal has an inversion, which with time reversal keeps every level twofold, so no band's spins are split.", "The remaining notes are on the crystal's structure and ground state.", "The gap of a halide in r²SCAN+rVV10 is typically 25 to 35% too narrow, by our tests."], "caution": "Some of these results are doubtful; see the notes after them.", "structure": {"cell": {"a": 7.038, "b": 12.196, "c": 7.058, "beta": 109.42}, "sites": [["Na", "2a", 0, 0, 0], ["Na", "2d", 0, 0.5, 0.5], ["Na", "4g", 0, 0.3358, 0], ["Li", "4h", 0, 0.1685, 0.5], ["Br", "4i", 0.2351, 0, 0.738], ["Br", "8j", 0.2484, 0.1723, 0.2634]], "relaxed_in": "r²SCAN+rVV10", "starting_structure": "a calculated one from the Alexandria database"}, "values": {"r²SCAN_gap_without_the_coupling_eV": 5.26, "r²SCAN_gap_with_the_coupling_eV": 5.1, "valence_top_at": "Γ", "conduction_bottom_at": "Γ", "valence_spin_splitting_meV": 0, "valence_spin_splitting_coefficient_α_eV_Å": 0, "conduction_spin_splitting_meV": 0, "conduction_spin_splitting_coefficient_α_eV_Å": 0}, "ground_state": {"method": "r²SCAN+rVV10", "program": "dft", "energy_above_hull_meV_per_atom": 11, "magnetic_order": "none"}, "notes_on_the_results": {"notes": ["Without the coupling, the valence edge at Γ has three levels within 5.3 meV. With it, the second pair of levels there lies 2.6 meV lower than the first, and the third 307 meV lower. The closest fit to one threefold level has a split-off energy of 306 meV. That doesn't count as a value, since without the coupling another level lies only 293 meV beyond them, and may be among those pairs.", "Without the coupling, the conduction edge isn't a threefold level that lies clear of the other bands, so it gets no split-off energy."]}, "run_times": {"this_property": ["r²SCAN single point, 2 runs (12 atoms): 9 s (36 k-points) and 15 s (135 k-points) on 4 vCPUs (Intel Xeon).", "r²SCAN single point with band energies (12 atoms, 36 k-points, bands at 64 k-points): 9 s on 16 vCPUs (Intel Xeon).", "r²SCAN single point with band energies (12 atoms, 36 k-points, bands at 11 k-points): 8 s on 4 vCPUs (Intel Xeon).", "r²SCAN+SOC single point with band energies (12 atoms, 36 k-points, with a search for the band edges over many further k-points): 17 s on 16 vCPUs (Intel Xeon).", "Together these used 9.1 vCPU-minutes."]}}